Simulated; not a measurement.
{"molecule": "ZrCl3(O2CH)", "what": "How trichloro(formato)zirconium ionises, takes up an electron and breaks into ions, in the gas", "formula": "CHCl3O2Zr", "ligands": {"O2CH": "formato"}, "about": "Each species is calculated as one molecule in vacuum, in its lowest form found. Molecules are chosen to fill series, and some have never been made.", "series": ["The ions of MCl3(O2CH), in the gas", "The ions of ZrCl3X, in the gas", "Ions by the loss of Cl from MCl3(O2CH), in the gas", "Ions by the loss of Cl from ZrCl3X, in the gas", "Ions by the loss of O2CH from MCl3(O2CH), in the gas", "Ions by the loss of X from ZrCl3X, in the gas"], "method": {"program": "PySCF 2.15.1, with density fitting. Our own code converges most of its orbitals, by direct minimisation, moves the atoms, and does some of its sums in a faster order.", "structures": "Relaxed in ωB97X-D3(BJ) and def2-TZVP (def2-SVP on C and H past 12 atoms), with core potentials beyond Kr, and with diffuse s and p functions for an anion. Differences of its forces gave the harmonic vibrations. Hirshfeld's charges and spins rest on spherical, spin-restricted Hartree–Fock atoms in their ground configurations, with fractional fillings.", "search": "A neutral's shapes, conformers and spins were searched with the learned potential OrbMol-v2, and then with DFT. Each ion was relaxed in its likely spins, first in def2-SVP, from the neutral's structure, from forms that the potential proposed and, with up to 8 atoms, from stretched and bent ones. It's the lowest form that any start reached, even if its bonds changed. Other isomers weren't searched for, and may lie lower. For ZrCl3(O2CH)⁺, a low form with other bonds that the search had passed over was then tried in ωB97M-V. Whatever its spin, such a further form is given only if, with the shared terms, it's over 0.05 eV below the first in ωB97M-V, and below it in another functional too.", "energies": "Differences of single points on those structures, with all electrons and scalar relativity (X2C), in x2c-TZVPPall with diffuse s, p and d functions (on H, x2c-TZVPall with a diffuse s). Each electronic state is the lowest found in ωB97X-D3(BJ), and the other methods start from it. Open shells are unrestricted, and so is a singlet where that was found to lower it. The main method is ωB97M-V, whose VV10 term is added after convergence, and B2GP-PLYP is a double hybrid. Each species has the spin that is lowest in ωB97M-V, unless all three other functionals put another lower. PBE0, and r²SCAN more so, tend to spread a hole or an extra electron too widely, which makes such ions too stable. An anion counts only if it holds its electron, in ωB97M-V and at its own structure, since the energy of one that doesn't depends on the basis.", "CCSD(T)": "On BHandHLYP's determinant of the same state, in x2c-QZVPPall with diffuse s to f functions (on H, x2c-TZVPPall with diffuse s and p). The empty orbitals are cut to the natural ones with fillings over about 10⁻⁴, and MP2 adds the rest. The valence is correlated, with the outer core of groups 1 to 12 and the filled d shell of groups 13 and 14. It isn't extrapolated to a complete basis.", "shared_terms": "Every method's value includes the same spin–orbit shift, from two-component X2C with Boettger's screening, in a split-valence basis, with 30% exact and 70% non-collinear Slater exchange, whose spin part is scaled where a transition metal's spin would otherwise change. In tests that scaling itself lowered a state by up to 0.14 eV (2% of an ionisation energy), and which states had it isn't recorded. The shift can also miss much of a degenerate level's lowering, which matters most in small radicals of heavy metals. Adiabatic values and thresholds are for 0 K, with the same unscaled zero-point energies. Vertical ones have none. An affinity is positive where the anion lies below the neutral.", "neutrals_whose_search_was_refined_in_PBE0-D3(BJ)_in_dft": ["ZrCl3(O2CH)", "ZrCl3", "O2CH"]}, "checks_against_measurements": ["On 24 measured vertical ionisation energies of transition metals' compounds (d⁰ and d¹⁰ halides and oxides, metallocenes and two carbonyls), ωB97M-V is off by a mean of 0.22 eV (2.3%), which passes the limit of 5% that was set beforehand, as do its trends. It had no case like this one, so this counts as unchecked.", "On 23 measured adiabatic ionisation energies of transition metals' compounds (small oxides, carbonyls, Cp compounds and three monofluorides), ωB97M-V is off by a mean of 0.22 eV (2.9%), which passes the limit of 5% that was set beforehand, as do its trends. It had no case like this one, so this counts as unchecked.", "On 36 measured adiabatic electron affinities of transition metals' compounds (mostly oxides and carbonyls, with only two halides), ωB97M-V is off by a mean of 0.20 eV (9.8%), which passes the limit of 12% that was set beforehand, as do its trends. It had no case like this one, so this counts as unchecked.", "On 14 measured vertical detachment energies (two thirds of them of metal halides' closed-shell anions), ωB97M-V is off by a mean of 0.13 eV (2.7%), but that is too few to judge. It gave no value for 1 more. Its mean signed error is -2.0%, and its largest is 0.22 eV. Its differences between related molecules are 17% off, and 5 of the 5 that are clearly not zero have the right sign. The other methods' mean errors are PBE0-D3(BJ) 11.1% on 14, r²SCAN-D4 15.0% on 14, B2GP-PLYP-D3(BJ) 5.4% on 14, CCSD(T) 1.2% on 14.", "On 16 measured thresholds of dissociative ionisation (of halomethanes, three hydrides and three carbonyls), ωB97M-V is off by a mean of 0.25 eV (2.1%), which passes the limit of 3% that was set beforehand, as do its trends. It had no case like this one, so this counts as unchecked.", "Vertical affinities and the other thresholds have no check of their own."], "check_of_the_search": "120 of these molecules, of up to 25 atoms, were drawn at random and calculated again from other starts, with twice the search. Of 63 main-group ones, 59 kept their ionisation energies and adiabatic affinity within 0.05 eV (about 0.5% of an ionisation energy), and in 1 a value changed by over 0.2 eV or only one search found the ion. Of 57 with a transition metal, 54 kept their ionisation energies and adiabatic affinity within 0.05 eV (about 0.5% of an ionisation energy), and in none a value changed by over 0.2 eV or only one search found the ion.", "check_in_a_second_code": "Psi4 1.11 repeated ωB97M-V's single points for 56 small molecules drawn at random, from its own first guess and with no search for the electronic state. Of 99 adiabatic ionisation energies and affinities, 88 agree within 0.02 eV (about 0.2% of an ionisation energy, or 1% of an affinity), and 9 differ by over 0.1 eV. In 8 of those Psi4's total energies are the higher, as they would be if it stopped in a higher state. The median difference is 0.3 meV. ", "doubts": ["Some of these results are doubtful; see the notes after them."], "ionisation": {"vertical_ionisation_energy": {"eV": {"ωB97M-V": 11.56, "PBE0-D3(BJ)": 11.15, "r²SCAN-D4": 10.87, "B2GP-PLYP-D3(BJ)": 11.53, "CCSD(T)": 11.61}, "agreement": "They agree on its sign, and span 0.74 eV (6% of ωB97M-V's).", "of_which_eV": {"spin–orbit": -0.01}}, "adiabatic_ionisation_energy": {"eV": {"ωB97M-V": 10.57, "PBE0-D3(BJ)": 10.39, "r²SCAN-D4": 10.38, "B2GP-PLYP-D3(BJ)": 10.58, "CCSD(T)": 10.69}, "agreement": "They agree on its sign, and span 0.31 eV (3% of ωB97M-V's).", "of_which_eV": {"zero-point": 0.0, "spin–orbit": 0.0}}, "the_ion's_relaxation_from_the_neutral's_structure_in_ωB97M-V_eV": -0.99, "the_orbital_that_is_emptied_in_ωB97M-V": {"percent_on": {"Cl 3p": 99}, "rms_radius_Å": 2.2, "without_that_electron_it_is_a": "doublet"}}, "attachment": {"vertical_electron_affinity": {"eV": {"ωB97M-V": 1.04, "PBE0-D3(BJ)": 1.08, "r²SCAN-D4": 1.03, "B2GP-PLYP-D3(BJ)": 0.89, "CCSD(T)": 0.94}, "agreement": "They agree on its sign, and span 0.19 eV (18% of ωB97M-V's).", "of_which_eV": {"spin–orbit": 0.0}}, "adiabatic_electron_affinity": {"eV": {"ωB97M-V": 1.53, "PBE0-D3(BJ)": 1.43, "r²SCAN-D4": 1.39, "B2GP-PLYP-D3(BJ)": 1.37, "CCSD(T)": 1.42}, "agreement": "They agree on its sign, and span 0.16 eV (10% of ωB97M-V's).", "of_which_eV": {"zero-point": 0.03, "spin–orbit": 0.0}}, "anion's_vertical_detachment_energy": {"eV": {"ωB97M-V": 2.02, "PBE0-D3(BJ)": 1.96, "r²SCAN-D4": 1.85, "B2GP-PLYP-D3(BJ)": 1.87, "CCSD(T)": 1.92}, "agreement": "They agree on its sign, and span 0.17 eV (8% of ωB97M-V's).", "of_which_eV": {"spin–orbit": 0.0}}, "the_ion's_relaxation_from_the_neutral's_structure_in_ωB97M-V_eV": -0.46, "the_extra_electron's_orbital_in_the_relaxed_anion_in_ωB97M-V": {"percent_on": {"Zr 4d": 72, "Cl 3p": 10, "C 2p": 5, "Zr 5s": 5, "beyond the free atoms' filled and partly filled shells": 8}, "rms_radius_Å": 1.7, "without_that_electron_it_is_a": "singlet"}}, "breaking": {"a_threshold_is": "The least energy that an electron has to bring, for two parts at rest in their lowest forms. An ion can appear later than that, since no barrier or rate of breaking is calculated, and attachment happens only at the molecule's resonances, which aren't calculated either. A negative threshold means that the step gives out energy. To break a bond into neutrals or an ion pair, an electron usually has to excite the molecule first, which can take several eV more than the energy given. Only the breaks that are listed were calculated, and another, such as one within a ligand or the loss of H2 or HX, may need less.", "breaks": [{"parts": [{"species": "ZrCl2(O2CH)", "name": "dichloro(formato)zirconium", "spins": {"ZrCl2(O2CH)": "doublet", "ZrCl2(O2CH)⁺": "singlet", "ZrCl2(O2CH)⁻": "singlet"}, "in_ωB97M-V_eV": {"adiabatic ionisation energy": 7.08, "adiabatic electron affinity": 1.1}}, {"species": "Cl", "name": "chlorine atom", "spins": {"Cl": "doublet", "Cl⁺": "triplet", "Cl⁻": "singlet"}, "in_ωB97M-V_eV": {"adiabatic ionisation energy": 12.99, "adiabatic electron affinity": 3.59}}], "thresholds": [{"bond dissociation energy at 0 K": "ZrCl3(O2CH) → ZrCl2(O2CH) + Cl", "eV": {"ωB97M-V": 4.65, "PBE0-D3(BJ)": 4.65, "r²SCAN-D4": 4.77, "B2GP-PLYP-D3(BJ)": 4.75, "CCSD(T)": 4.72}, "agreement": "They agree on its sign, and span 0.12 eV (3% of ωB97M-V's).", "of_which_eV": {"zero-point": -0.05, "spin–orbit": -0.04}}, {"dissociative ionisation": "e⁻ + ZrCl3(O2CH) → ZrCl2(O2CH)⁺ + Cl + 2 e⁻", "eV": {"ωB97M-V": 11.73, "PBE0-D3(BJ)": 11.67, "r²SCAN-D4": 11.76, "B2GP-PLYP-D3(BJ)": 11.77, "CCSD(T)": 11.77}, "agreement": "They agree on its sign, and span 0.10 eV (1% of ωB97M-V's).", "of_which_eV": {"zero-point": -0.02, "spin–orbit": -0.04}, "dissociation_energy_of_ZrCl3(O2CH)⁺_into_these_in_ωB97M-V_eV": 1.16}, {"dissociative ionisation": "e⁻ + ZrCl3(O2CH) → ZrCl2(O2CH) + Cl⁺ + 2 e⁻", "eV": {"ωB97M-V": 17.64, "PBE0-D3(BJ)": 17.62, "r²SCAN-D4": 17.8, "B2GP-PLYP-D3(BJ)": 17.64, "CCSD(T)": 17.62}, "agreement": "They agree on its sign, and span 0.18 eV (1% of ωB97M-V's).", "of_which_eV": {"zero-point": -0.05, "spin–orbit": -0.01}, "dissociation_energy_of_ZrCl3(O2CH)⁺_into_these_in_ωB97M-V_eV": 7.07}, {"dissociative attachment": "e⁻ + ZrCl3(O2CH) → ZrCl2(O2CH)⁻ + Cl", "eV": {"ωB97M-V": 3.55, "PBE0-D3(BJ)": 3.64, "r²SCAN-D4": 3.69, "B2GP-PLYP-D3(BJ)": 3.71, "CCSD(T)": 3.58}, "agreement": "They agree on its sign, and span 0.16 eV (5% of ωB97M-V's).", "of_which_eV": {"zero-point": -0.07, "spin–orbit": -0.04}, "dissociation_energy_of_ZrCl3(O2CH)⁻_into_these_in_ωB97M-V_eV": 5.08}, {"dissociative attachment": "e⁻ + ZrCl3(O2CH) → ZrCl2(O2CH) + Cl⁻", "eV": {"ωB97M-V": 1.07, "PBE0-D3(BJ)": 1.13, "r²SCAN-D4": 1.2, "B2GP-PLYP-D3(BJ)": 1.24, "CCSD(T)": 1.2}, "agreement": "They agree on its sign, and span 0.17 eV (16% of ωB97M-V's).", "of_which_eV": {"zero-point": -0.05, "spin–orbit": 0.0}, "dissociation_energy_of_ZrCl3(O2CH)⁻_into_these_in_ωB97M-V_eV": 2.6}, {"ion pair": "e⁻ + ZrCl3(O2CH) → ZrCl2(O2CH)⁺ + Cl⁻ + e⁻", "eV": {"ωB97M-V": 8.14, "PBE0-D3(BJ)": 8.15, "r²SCAN-D4": 8.19, "B2GP-PLYP-D3(BJ)": 8.26, "CCSD(T)": 8.25}, "agreement": "They agree on its sign, and span 0.12 eV (1% of ωB97M-V's).", "of_which_eV": {"zero-point": -0.02, "spin–orbit": 0.0}}]}, {"parts": [{"species": "ZrCl3", "name": "zirconium trichloride", "spins": {"ZrCl3": "doublet", "ZrCl3⁺": "singlet", "ZrCl3⁻": "singlet"}, "in_ωB97M-V_eV": {"adiabatic ionisation energy": 7.89, "adiabatic electron affinity": 1.42}}, {"species": "O2CH", "name": "the neutral radical of the formato ligand", "spins": {"O2CH": "doublet", "O2CH⁺": "singlet", "O2CH⁻": "singlet"}, "in_ωB97M-V_eV": {"adiabatic ionisation energy, to O2CH⁺ (rearranged)": 7.45, "adiabatic electron affinity": 3.5}, "notes": ["O2CH⁺ has 1 stretched or broken C–H bond (1.91 Å) and 1 new O–H contact at a bonding distance (0.99 Å).", "In the search's def2-SVP, the lowest form with the neutral's bonds is a triplet 4.2 eV higher, which may not be a minimum."]}], "thresholds": [{"bond dissociation energy at 0 K": "ZrCl3(O2CH) → ZrCl3 + O2CH", "eV": {"ωB97M-V": 5.29, "PBE0-D3(BJ)": 5.07, "r²SCAN-D4": 5.0, "B2GP-PLYP-D3(BJ)": 5.48, "CCSD(T)": 5.45}, "agreement": "They agree on its sign, and span 0.48 eV (9% of ωB97M-V's).", "of_which_eV": {"zero-point": -0.17, "spin–orbit": 0.0}}, {"dissociative ionisation": "e⁻ + ZrCl3(O2CH) → ZrCl3⁺ + O2CH + 2 e⁻", "eV": {"ωB97M-V": 13.18, "PBE0-D3(BJ)": 12.88, "r²SCAN-D4": 12.77, "B2GP-PLYP-D3(BJ)": 13.31, "CCSD(T)": 13.33}, "agreement": "They agree on its sign, and span 0.56 eV (4% of ωB97M-V's).", "of_which_eV": {"zero-point": -0.16, "spin–orbit": 0.0}, "dissociation_energy_of_ZrCl3(O2CH)⁺_into_these_in_ωB97M-V_eV": 2.6}, {"dissociative ionisation": "e⁻ + ZrCl3(O2CH) → ZrCl3 + O2CH⁺ (rearranged) + 2 e⁻", "eV": {"ωB97M-V": 12.73, "PBE0-D3(BJ)": 12.72, "r²SCAN-D4": 12.8, "B2GP-PLYP-D3(BJ)": 12.83, "CCSD(T)": 12.87}, "agreement": "They agree on its sign, and span 0.15 eV (1% of ωB97M-V's).", "of_which_eV": {"zero-point": -0.07, "spin–orbit": 0.0}, "dissociation_energy_of_ZrCl3(O2CH)⁺_into_these_in_ωB97M-V_eV": 2.16}, {"dissociative attachment": "e⁻ + ZrCl3(O2CH) → ZrCl3⁻ + O2CH", "eV": {"ωB97M-V": 3.87, "PBE0-D3(BJ)": 3.78, "r²SCAN-D4": 3.72, "B2GP-PLYP-D3(BJ)": 4.18, "CCSD(T)": 4.0}, "agreement": "They agree on its sign, and span 0.46 eV (12% of ωB97M-V's).", "of_which_eV": {"zero-point": -0.2, "spin–orbit": 0.0}, "dissociation_energy_of_ZrCl3(O2CH)⁻_into_these_in_ωB97M-V_eV": 5.4}, {"dissociative attachment": "e⁻ + ZrCl3(O2CH) → ZrCl3 + O2CH⁻", "eV": {"ωB97M-V": 1.79, "PBE0-D3(BJ)": 1.73, "r²SCAN-D4": 1.8, "B2GP-PLYP-D3(BJ)": 1.87, "CCSD(T)": 1.88}, "agreement": "They agree on its sign, and span 0.15 eV (8% of ωB97M-V's).", "of_which_eV": {"zero-point": -0.11, "spin–orbit": 0.0}, "dissociation_energy_of_ZrCl3(O2CH)⁻_into_these_in_ωB97M-V_eV": 3.32}, {"ion pair": "e⁻ + ZrCl3(O2CH) → ZrCl3⁺ + O2CH⁻ + e⁻", "eV": {"ωB97M-V": 9.68, "PBE0-D3(BJ)": 9.55, "r²SCAN-D4": 9.57, "B2GP-PLYP-D3(BJ)": 9.69, "CCSD(T)": 9.76}, "agreement": "They agree on its sign, and span 0.21 eV (2% of ωB97M-V's).", "of_which_eV": {"zero-point": -0.09, "spin–orbit": 0.0}}]}], "notes": ["In ωB97M-V the lowest dissociative ionisation here is e⁻ + ZrCl3(O2CH) → ZrCl2(O2CH)⁺ + Cl + 2 e⁻, at 11.73 eV. It's the lowest in the other methods too.", "In ωB97M-V the lowest dissociative attachment here is e⁻ + ZrCl3(O2CH) → ZrCl2(O2CH) + Cl⁻, at 1.07 eV. It's the lowest in the other methods too."]}, "structures": [{"species": "ZrCl3(O2CH)", "spin": "singlet", "in_ωB97X-D3(BJ)": {"parts": [{"part": "Zr", "count": 1, "Hirshfeld_charge_e": 0.69}, {"part": "Cl", "count": 2, "distances_Å": {"Zr–Cl": 2.318}, "Hirshfeld_charge_e": -0.17}, {"part": "Cl", "count": 1, "distances_Å": {"Zr–Cl": 2.33}, "Hirshfeld_charge_e": -0.19}, {"part": "O2CH", "count": 1, "distances_Å": {"Zr–O": [2.17, 2.236]}, "Hirshfeld_charge_e": -0.17}], "angles_degrees": {"Cl–Zr–Cl": [103, 104, 113], "Cl–Zr–O": [89, 94, 120, 121, 148], "O–Zr–O": [59]}, "zero_point_energy_eV": 0.756, "harmonic_wavenumbers_cm⁻¹": "33 81 100 114 116 123 253 288 378 413 422 443 851 1100 1326 1430 1603 3124", "atoms_Å": "Zr 0.000 0.000 0.000; Cl 0.537 -2.059 -0.918; Cl -0.833 1.499 -1.559; Cl 2.074 0.898 0.564; O -0.589 0.159 2.082; C -1.741 -0.328 1.848; O -2.029 -0.660 0.670; H -2.461 -0.452 2.665"}}, {"species": "ZrCl3(O2CH)⁺", "spin": "doublet", "⟨S²⟩_in_ωB97M-V": 0.76, "starts_relaxed": {"by the learned potential": 24, "by DFT": 9}, "in_ωB97X-D3(BJ)": {"parts": [{"part": "Zr", "count": 1, "Hirshfeld_charge_e": 0.85, "Hirshfeld_spin": 0.0}, {"part": "Cl", "count": 1, "distances_Å": {"Zr–Cl": 2.261}, "Hirshfeld_charge_e": -0.04, "Hirshfeld_spin": 0.0}, {"part": "Cl", "count": 2, "distances_Å": {"Zr–Cl": 2.426}, "Hirshfeld_charge_e": 0.09, "Hirshfeld_spin": 0.5}, {"part": "O2CH", "count": 1, "distances_Å": {"Zr–O": [2.112, 2.112]}, "Hirshfeld_charge_e": 0.0, "Hirshfeld_spin": 0.0}], "angles_degrees": {"Cl–Zr–Cl": [65, 114], "Cl–Zr–O": [97, 98, 113, 133, 134], "O–Zr–O": [62]}, "zero_point_energy_eV": 0.755, "harmonic_wavenumbers_cm⁻¹": "43 59 88 91 103 215 269 274 360 377 444 492 855 1100 1301 1409 1526 3167", "atoms_Å": "Zr 0.000 0.000 0.000; Cl 0.729 -1.964 -0.850; Cl -0.260 1.758 -1.651; Cl 1.713 1.717 0.079; O -0.376 -0.103 2.076; C -1.632 -0.144 1.854; O -2.011 -0.086 0.637; H -2.353 -0.224 2.672"}}, {"species": "ZrCl3(O2CH)⁻", "spin": "doublet", "⟨S²⟩_in_ωB97M-V": 0.75, "starts_relaxed": {"by the learned potential": 24, "by DFT": 9}, "in_ωB97X-D3(BJ)": {"parts": [{"part": "Zr", "count": 1, "Hirshfeld_charge_e": 0.41, "Hirshfeld_spin": 0.8}, {"part": "Cl", "count": 2, "distances_Å": {"Zr–Cl": 2.422}, "Hirshfeld_charge_e": -0.33, "Hirshfeld_spin": 0.02}, {"part": "Cl", "count": 1, "distances_Å": {"Zr–Cl": 2.456}, "Hirshfeld_charge_e": -0.36, "Hirshfeld_spin": 0.07}, {"part": "O2CH", "count": 1, "distances_Å": {"Zr–O": [2.275, 2.283]}, "Hirshfeld_charge_e": -0.39, "Hirshfeld_spin": 0.09}], "angles_degrees": {"Cl–Zr–Cl": [106, 114], "Cl–Zr–O": [87, 88, 92, 142, 143], "O–Zr–O": [57]}, "zero_point_energy_eV": 0.726, "harmonic_wavenumbers_cm⁻¹": "54 72 78 98 105 112 264 302 311 332 354 358 812 1048 1347 1415 1621 3035", "atoms_Å": "Zr 0.000 0.000 0.000; Cl -0.345 -1.228 -2.058; Cl -1.003 2.242 -0.003; Cl 2.393 0.006 0.369; O -0.415 -0.060 2.244; C -1.569 -0.518 2.033; O -1.957 -0.775 0.863; H -2.242 -0.712 2.883"}}], "notes_on_the_results": {"doubts": ["The methods disagree on the spin of ZrCl2(O2CH)⁻: the triplet is lower in PBE0-D3(BJ) and r²SCAN-D4, by up to 0.06 eV. The relaxed ZrCl2(O2CH)⁻ is taken as the singlet in every method.", "In ωB97M-V, ZrCl2(O2CH)⁻ is a mixture of spins (⟨S²⟩ is 0.35, against 0.00 for a pure singlet), and no energy is corrected for that.", "The methods disagree on the spin of ZrCl3⁻: the triplet is lower in PBE0-D3(BJ), by up to 0.02 eV. The relaxed ZrCl3⁻ is taken as the singlet in every method.", "In the reference determinant of B2GP-PLYP-D3(BJ), ZrCl3⁻ is a mixture of spins (⟨S²⟩ is 0.62, against 0.00 for a pure singlet), which makes B2GP-PLYP-D3(BJ) less sure."]}, "run_times": ["ωB97X-D3(BJ) relaxations of a neutral species, with its vibrations, and its single points in four functionals and with spin–orbit coupling, and its ions at that structure, its Hartree–Fock orbitals and its dipole in small fields, in PySCF, 2 runs (7 to 8 atoms): 1,034 to 1,134 s each on 8 vCPUs (AMD EPYC).", "CCSD(T) in a quadruple-zeta basis, in PySCF, 6 runs (8 atoms): 618 to 8,204 s each on 32 vCPUs (AMD EPYC, Intel Xeon).", "search over the ions' shapes, conformers and spins, with the learned potential OrbMol-v2, 4 runs (4 to 8 atoms): 20 to 45 s each on 4 vCPUs (AMD EPYC).", "ωB97X-D3(BJ) relaxations of a cation, with its vibrations, and its single points in four functionals and with spin–orbit coupling, in PySCF, 2 runs (7 to 8 atoms): 444 to 1,465 s each on 8 vCPUs (AMD EPYC).", "ωB97X-D3(BJ) relaxations of an anion, with its vibrations, and its single points in four functionals and with spin–orbit coupling, in PySCF, 2 runs (7 to 8 atoms): 1,914 to 1,976 s each on 8 vCPUs (AMD EPYC, Intel Xeon).", "ωB97X-D3(BJ) relaxations of a cation, with a single point in ωB97M-V, in PySCF (8 atoms): 160 s on 4 vCPUs (AMD EPYC).", "search over shapes, conformers and spins, with the learned potential OrbMol-v2 (7 atoms): 21 s on 4 vCPUs (AMD EPYC).", "CCSD(T) in a quadruple-zeta basis, in PySCF, 12 runs (4 to 7 atoms): 79 to 2,895 s each on 16 vCPUs (AMD EPYC, Intel Xeon).", "ωB97X-D3(BJ) relaxations of a neutral species, with its vibrations, and its single points in four functionals and with spin–orbit coupling, and its ions at that structure, its Hartree–Fock orbitals and its dipole in small fields, in PySCF, 3 runs (1 to 4 atoms): 20 to 479 s each on 4 vCPUs (AMD EPYC).", "CCSD(T) in a quadruple-zeta basis, in PySCF, 6 runs (1 to 4 atoms): 6 to 82 s each on 4 vCPUs (AMD EPYC).", "ωB97X-D3(BJ) relaxations of a cation, with its vibrations, and its single points in four functionals and with spin–orbit coupling, in PySCF, 3 runs (1 to 4 atoms): 14 to 255 s each on 4 vCPUs (AMD EPYC).", "ωB97X-D3(BJ) relaxations of an anion, with its vibrations, and its single points in four functionals and with spin–orbit coupling, in PySCF, 3 runs (1 to 4 atoms): 13 to 1,141 s each on 4 vCPUs (AMD EPYC)."]}